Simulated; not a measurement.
{"formula": "Bi6VO8(PO4)2", "space_group": "C2", "property": "spontaneous polarisation and its reversal", "method": {"name": "r²SCAN+U (U = 1 eV on V), by the Berry phase along a path from a relaxed non-polar structure, at 0 K", "program": "The DFT code, with our own scripts for that structure, the path, the branch and the barrier", "known_error": "In our tests on 22 ferroelectric phases, the polarisation at 0 K was typically 28% from the one measured at finite temperature and usually too high, by half or more in all five with barriers under 5 meV per atom. At worst it was 6.6 times the measured one in SrBi₂Ta₂O₉ and 3.5 times in Sn₂P₂S₆, or 1.9 and 2.3 times other published values, which we took up only after seeing those misses. No measurement tests the barrier or the field."}, "notes": ["The polarisation is the change from the reference, a non-polar structure halfway to the reversed crystal, on the one branch that the Berry phase follows over 7 points of a path from there to the crystal, which are interpolated and not relaxed. It is the charge that this route carries, and one that moves other atoms, or turns whole molecules, can give another size or the opposite sign.", "The shifts of the crystal's sites run from the reference to the crystal, and are measured from the mean of the O atoms.", "References were sought only in the cell of the crystal's magnetic order. An antipolar order that needs a larger cell wasn't tried, and could lie far lower, even below the crystal.", "Where a cation has a lone pair, as Pb, Bi and Sn can, r²SCAN can greatly overstate the polar distortion, as it did in PbTiO₃ and Sn₂P₂S₆.", "The values leave out spin–orbit coupling.", "The remaining notes are on the crystal's structure and ground state.", "r²SCAN+U can choose the wrong magnetic order, or give one to a crystal that really has none.", "A U can give moments to a compound with one d electron that really has none, as it does the metal SrVO₃, and VO₂, whose ions really pair."], "caution": "Some of these results are doubtful; see the notes after them.", "structure": {"cell": {"a": 15.121, "b": 5.393, "c": 11.253, "beta": 132.34}, "sites": [["Bi", "4c", 0.0102, 0, 0.3451], ["Bi", "4c", 0.1661, 0.4983, 0.6736], ["Bi", "4c", 0.1751, 0.5358, 0.0138], ["V", "2a", 0, 0.9753, 0], ["P", "4c", 0.1289, 0.4609, 0.2722], ["O", "2b", 0, 0.2413, 0.5], ["O", "2b", 0, 0.7492, 0.5], ["O", "4c", 0.0508, 0.6893, 0.1688], ["O", "4c", 0.0601, 0.2235, 0.167], ["O", "4c", 0.136, 0.4404, 0.4134], ["O", "4c", 0.1398, 0.9291, 0.0545], ["O", "4c", 0.1501, 0.2359, 0.8211], ["O", "4c", 0.1524, 0.7392, 0.8252], ["O", "4c", 0.2497, 0.4742, 0.3164]], "relaxed_in": "r²SCAN+U (U = 1 eV on V)", "starting_structure": "a guess, made by putting other elements into another crystal's structure, and relaxing or resizing it with learned potentials"}, "values": {"spontaneous_polarisation_μC_per_cm2": 31.3, "switching_barrier_upper_bound_meV_per_atom": 5.6, "polar_well_depth_upper_bound_meV_per_atom": null, "ideal_switching_field_upper_bound_MV_per_cm": null, "its_components_along_the_axes_μC_per_cm2": {"b": 31.3}, "quanta_between_branches_μC_per_cm2": {"b": 25.5}, "shifts_along_the_polarisation_Å": {"Bi1": 0.18, "Bi2": 0.17, "Bi3": 0.38, "V": 0.05, "P": -0.03, "O1": 0.16, "O2": 0.16, "O3": -0.05, "O4": -0.05, "O5": -0.14, "O6": -0.2, "O7": 0.12, "O8": 0.11, "O9": 0.04}, "reference_band_gap_eV": 2.14, "reference_energy_above_the_crystal_meV_per_atom": null, "reference_structure": {"space_group": "P-1", "cell": {"a": 5.354, "b": 7.939, "c": 8.693, "alpha": 84.84, "beta": 72.11, "gamma": 73.37}, "sites": [["Bi", "2i", 0.0175, 0.675, 0.3443], ["Bi", "2i", 0.2945, 0.34, 0.0154], ["Bi", "2i", 0.3469, 0.6622, 0.6746], ["V", "1a", 0, 0, 0], ["P", "2i", 0.3792, 0.9846, 0.269], ["O", "2i", 0.0889, 0.4783, 0.828], ["O", "2i", 0.1073, 0.775, 0.9434], ["O", "2i", 0.2452, 0.4978, 0.5027], ["O", "2i", 0.25, 0.9395, 0.1456], ["O", "2i", 0.2634, 0.1824, 0.311], ["O", "2i", 0.3072, 0.0572, 0.8131], ["O", "2i", 0.3296, 0.8609, 0.4128], ["O", "2i", 0.4069, 0.5177, 0.1758]]}}, "ground_state": {"method": "r²SCAN+U", "program": "dft", "energy_above_hull_meV_per_atom": 0, "magnetic_order": "antiferromagnetic"}, "notes_on_the_results": {"notes": ["Relaxed with its symmetry held, the reference came out 5.3 meV per atom above the crystal. It is given with its own axes, origin and order of sites.", "The path has a hump, 62% of the way from the crystal to the reference. It may be far smaller or absent on a better path, and another route could be easier. Without the hump, the barrier would be the reference's own height.", "The ideal field, which is too unsure to be given as a value, came out as at most 6.7 MV/cm, from the path's steepest slope of the energy against the polarisation, with the whole crystal turning over at once. Real crystals switch at far lower fields, by moving the walls between domains, if they don't break down first.", "The path has a gap at every point that was calculated.", "With a U this crystal's electrons have several states, which weren't searched again in the reference. That could therefore lie lower, so its energy, the well's depth and the field aren't given as values. Where a reference slides back into the crystal, it is relaxed again from a symmetric filling of the orbitals, which can leave it tens of meV per atom too high."]}, "run_times": {"this_property": ["r²SCAN+U relaxation (50 atoms, 12 k-points, spin-polarised, 10 steps): 72 s on 16 vCPUs (Intel Xeon).", "r²SCAN+U single point (50 atoms, 72 k-points, spin-polarised): 2.6 min on 16 vCPUs (Intel Xeon).", "r²SCAN+U single point with band energies, 2 runs (50 atoms, 72 k-points, spin-polarised): 44 s (bands at 22 k-points) and 2.1 min (bands at 69 k-points) on 16 vCPUs.", "r²SCAN+U single point with Berry-phase polarisation, 7 runs (50 atoms, 3×3×3 k-mesh, spin-polarised): 26 s to 2.7 min each on 16 vCPUs, summing to 9.1 min.", "Together these used 4.2 vCPU-hours."]}}